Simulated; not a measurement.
{"step": "MoO2(CH3)I* + H* → MoO2I* + CH4*", "face": "Mo(111)", "about": "Part of a network of reactions for the thermal atomic layer deposition of Mo on itself. The slab was cut from the crystal at rev-vdW-DF2's lattice (a = 3.149 Å), and is 9.7 Å thick, with its lowest 50% of atoms held. In rev-vdW-DF2 its surface energy is 8% above that of the lowest face that was tried, (110). In rev-vdW-DF2's tests of this slab with Cl, CO and an adatom, a finer k-mesh than the energies' moved an energy of adsorption by up to 0.03 eV (1.5%), a wider cell (where the site was the same) by 0.010 eV (0.6%), and more held layers by 0.06 eV (3.7%), where the percentages are of those energies' mean size.", "method": "Plane-wave PAW DFT in our DFT code. rev-vdW-DF2 made the structures and vibrations, from starts that learned potentials proposed, and r²SCAN+rVV10, optB88-vdW and RPBE are single points on those structures. optB88-vdW is close kin to rev-vdW-DF2, so their agreement shows little, and RPBE has no dispersion, so it binds large fragments too weakly. A star marks what is adsorbed. Each fragment is alone in its cell on a clean face, where a film that grows is crowded and rough. Energies are electronic, with no zero-point energy unless they say so. The slab is Mo84, with its lowest 42 atoms held, in a cell of 1.20 nm² by 27.5 Å, with a dipole correction. Its k-mesh is 2×2 shifted for structures and 3×3 shifted for energies, which are extrapolated from a Gaussian smearing of 0.2 eV. Each energy had a search for lower electronic states. rev-vdW-DF2's also tested for a magnet, and the other methods have spin only where it found one. Wavenumbers are with the slab held still, so by the reduced mass the stretch of a bond to one of its atoms is too low, by up to about half where that atom is much the lighter. Reactants and products are each at their lowest found, and apart, from runs that aren't among those timed here. Atoms count as bonded within 1.22 times the sum of their covalent radii plus 0.1 Å, and hollows of different stacking aren't told apart.", "search": "The learned potential PET-MAD began 18 scans and 40 guesses with the bonds half made, and refined the lowest, which it also tried at 24 other places. Another learned potential climbed from 32 copies of the lowest tops. DFT tried 1 of the lowest paths, and a lower one may exist. Moves between sites and conformers are taken to be faster than the step. One calculator jumped between all these structures, which is the likely cause of any warning on its trajectory's energy.", "known_errors": ["Against 15 barriers of small molecules on Ru, Rh, Ir and NiAl, derived from measurements (three are those of functionals that match molecular beams, one of them RPBE), the mean absolute error was 0.41 eV (46% of the mean size) in rev-vdW-DF2, 0.50 (55%) in r²SCAN+rVV10, 0.35 (39%) in optB88-vdW and 0.16 (18%) in RPBE. On average rev-vdW-DF2 put the 7 from the gas 0.56 eV (77%) too low, the 5 splittings on the surface 0.29 eV (31%) too low and the 3 recombinations 0.28 eV (22%) too high. In rev-vdW-DF2, 29 differences between them of over 0.2 eV (0.87 on average) were 58% off, and 86% had the right sign. So rev-vdW-DF2 missed our pass mark (0.2 eV and 25%, with differences under 50% off and 85% right in sign). RPBE met it. Trends between faces are barely tested. No measured case had a halogen, a precursor or a large ligand, or was on Mo or a silicide.", "In all 26 whole reactions that were checked against tabulated enthalpies (of metal halides, carbonyls and RuO₄), all four methods put the way from the gaseous precursor to the film too far uphill, by a mean 1.6 to 1.9 eV a molecule (47% to 57% of the mean size). Their spread doesn't show this error, and how it's shared among the steps is unknown.", "A random 162 steps were searched again on PET-MAD alone, about three times as hard and from another seed. In rev-vdW-DF2 its top was over 0.1 eV lower (about 14% of a typical barrier) in 24, and that much higher in 11. Only 10 of the lower ones were converged saddles that lead to the products, and those were at most 0.5 eV lower.", "As a test of the program alone, VASP made r²SCAN+rVV10 single points on the same structures for 1099 steps of smaller fragments without spin. Its barriers differed from our DFT code's by a mean 0.004 eV (0.6% of their mean size), and by at most 0.03."], "outcome": "The top is a saddle that was converged on DFT's forces, with a negative curvature along its mode. DFT relaxations from its two sides gave the structures before and after it. Those could stop at 0.05 eV/Å, so either may be a shelf and no true minimum.", "top_above_the_reactants_eV": {"rev-vdW-DF2": 0.93, "r²SCAN+rVV10": 1.05, "optB88-vdW": 0.86, "RPBE": 0.73, "range": "0.32 eV, 36% of their mean size (0.19 eV without RPBE)"}, "reaction_energy_eV": {"rev-vdW-DF2": 0.07, "r²SCAN+rVV10": 0.15, "optB88-vdW": -0.06, "RPBE": -0.33, "range": "0.48 eV, 315% of their mean size (0.21 eV without RPBE)", "signs": "differ"}, "rates": {"about": "By transition-state theory, at kT/h over the highest in free energy of the top and the two sides, with no tunnelling, diffusion or count of equivalent paths. Where two fragments meet, a constant is per site, and is to be multiplied by both coverages. The adsorbate's atoms vibrate harmonically on a rigid slab, with imaginary modes and those under 50 cm⁻¹ raised to that, which understates the entropy of what is loosely bound.", "°C": [200, 300, 400], "forward": {"rev-vdW-DF2_zero_point_change_to_the_top_eV": 0.03, "rev-vdW-DF2_prefactor_over_the_top_at_300_°C_per_s": "3.5e+13", "log10_rate_constant_per_s": {"rev-vdW-DF2": [3.3, 5.1, 6.4], "r²SCAN+rVV10": [1.9, 4.0, 5.5], "optB88-vdW": [4.0, 5.8, 7.0], "RPBE": [5.4, 6.9, 7.9], "range": [3.5, 2.9, 2.4], "range_without_RPBE": [2.1, 1.8, 1.5]}}, "backward": {"rev-vdW-DF2_zero_point_change_to_the_top_eV": -0.13, "rev-vdW-DF2_prefactor_over_the_top_at_300_°C_per_s": "8.6e+10", "log10_rate_constant_per_s": {"rev-vdW-DF2": [3.3, 4.6, 5.6], "r²SCAN+rVV10": [2.7, 4.1, 5.2], "optB88-vdW": [2.6, 4.1, 5.1], "RPBE": [1.1, 2.9, 4.1], "range": [2.2, 1.7, 1.5], "range_without_RPBE": [0.7, 0.5, 0.5]}}}, "in_rev-vdW-DF2": {"apart": {"MoO2(CH3)I*": "Mo to 7 Mo; C to 2 Mo; I to 3 Mo; O to 2 Mo; O to 1 Mo", "H*": "H to 2 Mo", "MoO2I*": "Mo to 7 Mo; I to 1 Mo; O to 2 Mo (×2)", "CH4*": "no bond to the slab"}, "along_the_path": {"before": {"eV_against_the_top_on_the_structures_mesh": -0.4, "parting_Mo1–C2_Å": 2.22, "forming_C2–H9_Å": 2.34, "bonded": "Mo to 7 Mo; I to 1 Mo; O to 2 Mo (×2); H to 2 Mo"}, "top": {"eV_against_the_top_on_the_structures_mesh": 0.0, "parting_Mo1–C2_Å": 2.35, "forming_C2–H9_Å": 1.59, "bonded": "Mo to 7 Mo; I to 1 Mo; O to 2 Mo (×2)"}, "after": {"eV_against_the_top_on_the_structures_mesh": -0.84, "parting_Mo1–C2_Å": 3.29, "forming_C2–H9_Å": 1.11, "bonded": "Mo to 7 Mo; I to 1 Mo; O to 2 Mo (×2)"}}, "at_the_top": {"bonds_to_the_slab_Å": {"Mo1–Mo(s)": [2.58, 2.82, 2.83, 2.86, 3.01, 3.02, 3.15], "I6–Mo(s)": [2.7], "O7–Mo(s)": [2.01, 2.09], "O8–Mo(s)": [2.01, 2.08]}, "own_bonds_Å": {"Mo1–C2": 2.35, "C2–H3": 1.1, "C2–H4": 1.1, "C2–H5": 1.1, "Mo1–I6": 2.96, "Mo1–O7": 2.05, "Mo1–O8": 2.05, "Mo1–H9": 1.82}, "bader_charge_e": -1.89, "bader_charges_e": {"Mo1": 1.0, "C2": -0.28, "H3": 0.03, "H4": 0.01, "H5": 0.03, "I6": -0.38, "O7": -1.08, "O8": -1.07, "H9": -0.16}, "work_function_eV": {"clean": 4.27, "with_it": 4.46}, "d_band_centre_of_the_bonded_atoms_when_clean_eV": -0.17, "largest_move_of_a_slab_atom_Å": 0.27, "wavenumbers_cm-1": "1015i 38 59 87 126 129 145 156 174 204 232 346 368 391 394 406 513 529 719 798 1153 1365 1407 1573 2939 3025 3047", "structure_Å": "Mo1 0.00 0.00 1.04; C2 0.94 1.01 2.93; H3 1.40 0.14 3.41; H4 1.62 1.87 3.03; H5 -0.02 1.27 3.41; I6 -1.54 -1.78 2.83; O7 -1.67 1.17 1.23; O8 1.40 -1.49 1.22; H9 1.27 1.26 1.40; Mo(s) 0.02 0.03 -1.55; Mo(s) 0.87 -2.38 -0.59; Mo(s) 1.74 2.00 -0.67; Mo(s) -2.49 0.54 -0.58; Mo(s) 2.62 -0.39 0.07; Mo(s) -1.79 -2.06 0.15; Mo(s) -0.78 2.54 0.06"}}, "doubts": ["Some of these results are doubtful; see the notes after them."], "notes_on_the_results": {"doubts": ["MoO2I* has a pose 0.33 eV lower in rev-vdW-DF2 that counts as broken, though its Mo–I distance is only 3.57 Å, so its energy depends on where a bond is taken to end."]}, "run_times": ["a search for a fragment's poses with the learned potential PET-MAD (92 atoms): 1,221 s on 16 vCPUs (Intel Xeon).", "a search for a step's saddles with the learned potential PET-MAD (93 atoms): 1,330 s on 16 vCPUs (AMD EPYC).", "rev-vdW-DF2 search for a saddle and its ends in our DFT code, with the learned potential PET-MAD choosing the steps (93 atoms): 934 s on 16 vCPUs (Intel Xeon).", "rev-vdW-DF2 relaxation of a slab in our DFT code (84 atoms): 71 s on 16 vCPUs (Intel Xeon).", "rev-vdW-DF2 single point on a slab in our DFT code, with a search for lower electronic states, 2 runs (84 atoms): 73 to 595 s each on 16 vCPUs (AMD EPYC, Intel Xeon).", "r²SCAN+rVV10 single point on a slab in our DFT code, with a search for lower electronic states, 2 runs (84 to 93 atoms): 220 to 279 s each on 16 vCPUs (AMD EPYC).", "optB88-vdW single point on a slab in our DFT code, with a search for lower electronic states, 2 runs (84 to 93 atoms): 70 to 108 s each on 16 vCPUs (AMD EPYC).", "RPBE single point on a slab in our DFT code, with a search for lower electronic states, 2 runs (84 to 93 atoms): 80 to 120 s each on 16 vCPUs (AMD EPYC, Intel Xeon).", "searches for saddles and their ends with a learned potential, and not DFT (93 atoms): 18 s on one shared H100.", "a run of our DFT code that needed more memory (93 atoms): 602 s on 16 vCPUs (AMD EPYC).", "rev-vdW-DF2 single point on a slab in our DFT code, with a search for lower electronic states (93 atoms): 326 s on 32 vCPUs (AMD EPYC).", "rev-vdW-DF2 force constants of an adsorbate by finite differences in our DFT code, 2 runs (93 atoms): 828 to 870 s each on 16 vCPUs (AMD EPYC)."]}